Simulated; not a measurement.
{"formula": "MgWO4", "space_group": "P2/c", "property": "the electronic and static permittivities, Born charges and optical vibrations at Γ", "method": {"name": "the dielectric response, starting from the crystal as relaxed in r²SCAN0", "program": "our DFT code", "run_in": "r²SCAN0", "as_run": ["Our DFT code calculated the response to a field and the vibrations at Γ by perturbation theory in r²SCAN0, for the relaxed crystal. The force constants come from a coarser k-mesh than usual, and are corrected by the change that r²SCAN shows between the two."], "by_quantity": ["birefringence: r²SCAN0, of the electrons alone, at long wavelengths; in size", "refractive index: r²SCAN0, of the electrons alone, at long wavelengths"], "in_general": "Perturbation theory gives the electronic permittivity and, except in most magnets, the Born charges. Where it can't take the ground state's functional, another stands in. Harmonic vibrations give the ions' part. Against measurements, r²SCAN's electronic permittivity was typically 5% off (HSE06's 2%), at worst 31% high or 66% low, and the top frequency 3%. Across 120 crystals, r²SCAN's static permittivity was typically 4% off below 20, and 21% above. Our DFT code gives the electrons' response and force constants. A repeat uses VASP. Our own scripts take slopes where runs give only forces or Berry phases, impose symmetry and sum rules, find the modes, and apply Gonze and Lee's formulas."}, "notes": ["Our DFT code calculated the response to a field and the vibrations at Γ by perturbation theory in r²SCAN0, for the relaxed crystal. The force constants come from a coarser k-mesh than usual, and are corrected by the change that r²SCAN shows between the two."], "values": {"electronic_permittivity": 3.77, "static_permittivity": 12.7, "refractive_index": 1.941, "birefringence": 0.172, "lowest_optical_vibration_at_Γ_in_cm⁻¹": 102, "highest_vibration_at_Γ_without_the_longitudinal_shift_in_cm⁻¹": 963, "highest_vibration_at_Γ_with_the_longitudinal_shift_in_cm⁻¹": 968}, "structure": {"cell": {"a": 4.659, "b": 5.645, "c": 4.892, "beta": 90.56}, "sites": [["Mg", "2e", 0, 0.1719, 0.25], ["W", "2f", 0.5, 0.6829, 0.25], ["O", "4g", 0.2437, 0.1232, 0.5999], ["O", "4g", 0.2847, 0.3928, 0.0629]], "relaxed_in": "r²SCAN0", "starting_structure": "a measured one from the Crystallography Open Database"}, "notes_on_the_results": {"notes": ["Electronic permittivity ε∞, with the ions held: 3.67 along b, and from 3.48 to 4.15 in the plane of a and c, with a mean of 3.77. Well below the gap and above the vibrations, the mean gives a refractive index of 1.941, and the birefringence is 0.172.", "Born charges in e, as means over directions: Mg +2.60 (principal values +2.32, +2.44 and +3.05), W +5.90 (principal values +4.69, +5.69 and +7.32), O1 −2.04 (principal values −3.77, −1.29 and −1.06), O2 −2.21 (principal values −3.67, −1.93 and −1.03).", "Static permittivity, with the ions free and the cell held: 10.5 along b, and from 10.6 to 17.2 in the plane of a and c, with a mean of 12.7. Of the 8.98 that the ions add to the mean, 2.04 comes from the vibration at 255 cm⁻¹ (kinetic energy 76% O and 20% W), 1.12 from that at 312 cm⁻¹ (72% Mg and 20% O) and 0.95 from that at 586 cm⁻¹ (90% O and 10% W). The lowest vibration that adds 0.1 or more is at 204 cm⁻¹ (71% O and 23% Mg), and adds 0.43. The polar vibrations' mean frequency, weighted by what each adds and taken over inverse squares, is 314 cm⁻¹.", "Optical vibrations at Γ, without the longitudinal shift, run from 102 to 963 cm⁻¹, and number 33. The lowest one's kinetic energy is 90% W, and the highest one's 96% O. With the field that a long polar wave brings, the highest frequency in any direction is 968 cm⁻¹."]}, "run_times": {"this_calculation": ["Our DFT code, r²SCAN0 DFPT Γ-point phonons with their ground state (12 atoms, 36 k-points): 8.9 min on 16 vCPUs (AMD EPYC).", "Our DFT code, r²SCAN DFPT Γ-point phonons with their ground state, 2 runs (12 atoms): 93 s (36 k-points) and 2.1 min (72 k-points) on 16 vCPUs (Intel Xeon).", "Our DFT code, r²SCAN0 single point (12 atoms, 24 k-points): 15 s on 16 vCPUs (Intel Xeon).", "Our DFT code, r²SCAN0 DFPT permittivity and Born charges with their ground state, 2 runs (12 atoms): 1.9 min (24 k-points) and 5.5 min (72 k-points) on 16 vCPUs.", "Together these used 5.4 vCPU-hours."]}}